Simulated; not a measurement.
{"formula": "Pd2Au3In3", "space_group": "P-62m", "property": "relaxed structure and formation energy", "method": {"name": "r²SCAN", "program": "dft", "known_error": "On alloys and other crystals with few anions or none in our tests, it missed measured formation enthalpies by 0.05 eV per atom and volumes by 1.5% on average. Its competing phases and elements may have used any of our builds. Put on one zero, their energies agreed within 0.13 meV per atom in nine of ten, but about one magnetic run in fifty ended in another state."}, "notes": ["A learned potential took the relaxation's first steps, and DFT finished it. No distortion of lower symmetry was looked for, except any that an order of spins or orbitals brings, so the crystal may be unstable against one.", "The values with spin–orbit coupling rest on a further run, with no atom moved. All the others leave it out.", "The hull is built from a list of measured and predicted phases of these elements, in the same method. Most of those were relaxed by a learned potential and then loosely by DFT, which in a few left the potential's cell as it was.", "In our tests the cohesive energies of 22 transition metals missed by 0.4 eV per atom on average, and a compound carries its elements' errors in proportion.", "The states at the Fermi level are averaged over about 0.1 eV.", "The formation energy is relative to fcc Pd (ferromagnetic in r²SCAN, unlike the real metal; the moments lower that metal by about 10 meV per Pd atom), fcc Au and tetragonal In.", "Our list of phases has no other structure of this formula, so none was compared."], "structure": {"cell": {"a": 7.228, "c": 3.259}, "sites": [["Pd", "2c", "1/3", "2/3", 0], ["Au", "3f", 0.2258, 0, 0], ["In", "3g", 0.6037, 0, 0.5]], "relaxed_in": "r²SCAN", "before_relaxation": {"source": "a calculated one from the Alexandria database", "space_group": "P-62m", "cell": {"a": 7.272, "c": 3.325}, "sites": [["Pd", "2c", "1/3", "2/3", 0], ["Au", "3f", 0.2259, 0, 0], ["In", "3g", 0.6032, 0, 0.5]]}}, "values": {"formation_energy_eV_per_atom": -0.365, "energy_above_hull_meV_per_atom": 14, "cohesive_energy_eV_per_atom": 3.57, "band_gap_eV": 0.0, "states_at_fermi_level_per_eV_per_atom": 0.2, "unenhanced_sommerfeld_coefficient_mJ_per_K2_per_mol_of_atoms": 0.48, "density_g_per_cm3": 12.93, "volume_Å3_per_atom": 18.43, "magnetic_order": "none", "formation_energy_with_spin_orbit_eV_per_atom": -0.361, "band_gap_with_spin_orbit_eV": 0.0, "states_at_fermi_level_with_spin_orbit_per_eV_per_atom": 0.21, "dimensions_of_bonding": 3, "is_polar": false, "nearest_neighbours_Å": {"Pd–In": 2.75, "Au–Au": 2.83}, "neighbours": {"Pd": "6 In at 2.75 Å, 3 Au at 2.88 Å and 2 Pd at 3.26 Å", "Au": "4 Au (2 at 2.83 and 2 at 3.26 Å), 2 Pd at 2.88 Å and 6 In (4 at 2.97 and 2 at 3.18 Å)", "In": "4 Pd at 2.75 Å, 6 Au (4 at 2.97 and 2 at 3.18 Å) and 2 In at 3.26 Å"}, "lowest_mixture_of_other_formulas": [{"formula": "AuIn", "space_group": "Cmcm", "share_of_atoms": 0.5, "formation_energy_eV_per_atom": -0.28, "structure_is_from": "our own calculations"}, {"formula": "Pd2AuIn", "space_group": "P4/mmm", "share_of_atoms": 0.5, "formation_energy_eV_per_atom": -0.478, "structure_is_from": "OQMD"}], "energy_above_that_mixture_meV_per_atom": 14}, "notes_on_the_results": {"notes": ["The relaxed crystal is itself among the listed phases, one from Alexandria.", "No lower state came from starting with parallel spins."]}, "run_times": {"relaxation_and_ground_state": ["The learned potential PET-MAD, first guess at the structure, which DFT may not use (8 atoms): 10 s on 4 vCPUs (Intel Xeon).", "r²SCAN single point, 5 runs (8 atoms): from 8 s (275 k-points, light settings) to 19 s (735 k-points) on 4 vCPUs (AMD EPYC), summing to 69 s.", "r²SCAN relaxation (8 atoms, 297 k-points, 6 steps): 23 s on 4 vCPUs (AMD EPYC).", "r²SCAN single point with band energies (8 atoms, 432 k-points, bands at 144 k-points): 36 s on 4 vCPUs (AMD EPYC).", "r²SCAN single point with density of states (8 atoms, 144 k-points, 1,152-point k-mesh for the density of states): 19 s on 4 vCPUs (AMD EPYC).", "r²SCAN+SOC single point with density of states (8 atoms, 144 k-points, 1,152-point k-mesh for the density of states): 20 s on 16 vCPUs (AMD EPYC).", "Together these used 16 vCPU-minutes."]}}